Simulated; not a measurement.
{"formula": "BaIn2O4", "space_group": "P2_1/c", "property": "the band gap in LAK, TASK, mTASK or HLE17, semilocal stand-ins for a hybrid", "method": {"name": "a meta-GGA made for gaps, starting from the crystal as relaxed in r²SCAN", "program": "VASP 6.6.1", "settings": {"functional": "HLE17"}, "run_in": "HLE17", "in_general": "Each meta-GGA is self-consistent on the ground state's structure and magnetic order, without spin–orbit coupling. Against measured gaps, our mean signed errors for s–p semiconductors and for insulators over 4.5 eV were: TASK +0.1 and −0.5 eV, mTASK +0.4 and +0.5, LAK −0.2 and −2.4, HLE17 −0.3 and −1.7, and r²SCAN −0.6 and −2.5. All were low for oxides with empty d shells, and TASK averaged −0.7 in oxides and fluorides. VASP gives the levels, and our own scripts find the band edges. Any check in GPAW calls Libxc through a wrapper of our own for LAK and HLE17, and makes some of its PAW files afresh.", "caveats": ["HLE17's authors scaled its exchange and correlation empirically, partly to match semiconductors' measured band gaps, and this crystal may have been among those used."]}, "structure": {"cell": {"a": 10.424, "b": 5.847, "c": 14.478, "beta": 110.06}, "sites": [["Ba", "4e", 0.0799, 0.2438, 0.4384], ["Ba", "4e", 0.2461, 0.7436, 0.3092], ["In", "4e", 0.0821, 0.2433, 0.1864], ["In", "4e", 0.2729, 0.7496, 0.5701], ["In", "4e", 0.3784, 0.2457, 0.6929], ["In", "4e", 0.4445, 0.2462, 0.4462], ["O", "4e", 0.0089, 0.0175, 0.2677], ["O", "4e", 0.0914, 0.6948, 0.4463], ["O", "4e", 0.1881, 0.0419, 0.6149], ["O", "4e", 0.2155, 0.5069, 0.6543], ["O", "4e", 0.2833, 0.2025, 0.8168], ["O", "4e", 0.367, 0.5755, 0.9803], ["O", "4e", 0.419, 0.0523, 0.065], ["O", "4e", 0.4614, 0.5958, 0.1917]], "relaxed_in": "r²SCAN", "starting_structure": "a calculated one from the Materials Project"}, "values": {"band_gap_in_HLE17_in_eV": 2.02, "excess_of_the_least_direct_gap_over_the_band_gap_in_HLE17_in_eV": 0}, "notes_on_the_results": {"notes": ["Band gap in HLE17, by VASP, on the structure that r²SCAN gave: 2.02 eV, direct, at Γ.", "Band gap in r²SCAN itself, by our DFT code in the ground state: 1.86 eV, direct, at Γ."]}, "run_times": {"this_calculation": ["VASP, HLE17 ground state and band-edge search (56 atoms, 12 k-points): 1.8 h on 16 vCPUs (AMD EPYC)."]}}